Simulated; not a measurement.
{"series": "Guests put into the same voids of amorphous Ti₄₂C₁₇N₄₁, in which only the guest changes", "guest": "Zn", "host": "amorphous Ti₄₂C₁₇N₄₁", "what": "One extra Zn atom, put in turn into each cell's roomiest void and the roomiest that lies 4.5 Å or more from that, and the lowest way that was found out of the place in which it comes to rest. That can be the site of a host atom, which it has pushed away. These are single hops, often uphill or with neighbours moving too, and not a path across the film.", "method": "Plane-wave PAW DFT in our DFT code, in neutral cells at the host's own lattice, with a Gaussian smearing of 0.1 eV and no vibrational terms. r²SCAN relaxed the atoms to about 0.025 eV/Å, and ran climbing-image elastic bands to 0.06, at the one k-point (¼, ¼, ¼) and without the program's default test that a top has only one unstable direction. Its energies are single points with a search for lower electronic states, on a shifted 2×2×2 mesh, with a smooth cutoff centred on 510 eV, and are extrapolated to no smearing. PBEsol and RPBE have the same structures, scaled to the host's volume in that functional, with no relaxation or search of their own, so a very low barrier can come out negative. They start from r²SCAN's state, or for a foreign guest from V to Ni afresh, with a moment on it.", "search": "The learned potential PET-MAD-S 1.6 let the guest fall, up to six times, to any lower state that it found within 2 Å or behind a barrier under 0.3 eV. It then pulled it in up to 16 directions until it rested in a well 2 Å or more away, and relaxed up to six of those paths. r²SCAN ran up to four of the lowest. From r²SCAN's start, another learned potential then made bands to up to 32 points around the guest, and r²SCAN ran up to three of the lowest. Where r²SCAN met a lower start, both searches proposed again from there, for up to six rounds in all. r²SCAN's lowest band from the last start that moves the guest 1.8 Å or more is given, with any that ends in a well preferred.", "definitions": "The solution energy is the cell's with the guest, less the host's and that of an atom of the guest's element. Where the host relaxed to a lower state once the guest was taken out, that state is the reference (host_settled_by_eV). The barrier is the path's top over its start, and the top over the element is the sum of those two. Any settling of the glass along the path counts in its top and end. Where the guest's resting place includes the chief moves of a still lower state, which the same cell reached once a guest was taken out in another run, that one is the reference (host_settled_in_another_run_by_eV). An element's reference is its crystal, relaxed in each functional: hexagonal close-packed Zn. A rate is (kT/h) exp(−barrier/kT), with that prefactor assumed, for a guest that is already at the start. It ignores the hop back, and so is no rate of diffusion. Neighbours lie within 0.45 Å of the sum of the two covalent radii. Charges and volumes are Bader's, and are null where the program warned of unstable basins at or beside the guest, and for Be, whose charges proved erratic. Moments are Hirshfeld's, and in a host that is otherwise no magnet a small one on the cell alone may be an artefact. atoms_near lists those within 3.6 Å of the guest, by their x, y and z from it in Å. band is at the one k-point, and gives each image's distance of the guest from its start in Å, and its energy in eV. Of the other bands, an unfinished one was usually stopped as too high, so its top is no saddle, and one to no well ends under 0.05 eV below its top. band's_warnings are the program's own codes. estimated_change_at_a_relaxed_volume_eV comes from the pressures and the bulk modulus, and isn't included in any value.", "lab_check": "This missed its check. It rests on three loose measurements of Cu's activation energy, with a mark of 25% on average. The last probably includes the energy of solution, and our mean top over the element is 58% under it. We found no value that we could use for amorphous Ta–N, Ta–Si–N, Ti–Si–N, W–N or a carbide. In 32 scored cases in metallic glasses the same barrier was on average 53% off, and too low in all. So these single hops' barriers and rates shouldn't be taken for those of long-range diffusion. No solution energy was checked.", "known_errors": "Sites differ, so in nitrides and carbides a case's mean solution energy has a standard error of about 0.24 eV (34% of its typical size), and its mean barrier one of 0.23 eV (18%). In other hosts those are 0.16 eV (26%) and 0.18 eV (16%). A missed path leaves a barrier too high, and a missed site leaves a solution energy too high and usually its barrier too low. A settling of the glass that no run exposed counts as binding, and leaves a solution energy too low. The later rounds of the search lowered the first round's top by over 0.1 eV in 161 of 791 voids. In 5% of hops the motion across the top is chiefly the host's, so the barrier of the guest's own step may differ. In 15 cases, a search twice as hard from another seed moved 90 solution energies by a mean of 0.24 eV (31% of their mean size): 22 down and 14 up by over 0.1 eV, and at worst by 2.0. It moved 88 barriers by a mean of 0.29 eV (22% of their mean size): 22 down and 24 up by over 0.1 eV, and at worst by 2.5. It moved those 15 cases' mean barriers by a mean of 0.16 eV (12% of their mean size). Going from the one k-point to the mesh moved 1309 barriers of voids and vacancies by a mean of 0.05 eV (5% of their mean size), and a 3×3×3 mesh then moved 16 voids' barriers by a mean of 0.02 eV (1% of their mean size). VASP's r²SCAN, on the same structures, differed from 23 barriers by a mean of 0.005 eV (0.5% of their mean size). The test of a top's order left 13 voids' barriers unchanged, 12 of them in metallic glasses. Three more, in trial cells of nitrides, gave no comparison, as the repeat found a lower start. No larger cell was tried.", "the_host": {"cells": "3 periodic cells with no surface, chosen from four or five for a low energy and no strong Bragg peak, though so small a cell can be partly ordered or demixed. Learned potentials quenched them from the melt (NEP89, under 1 GPa, at about 100 K/ps; PET-MAD-S 1.6 at about 800 K/ps), with springs to keep hot anions from pairing. The learned PET-MAD-S 1.6 annealed each briefly and kept whichever of 380 or more local disturbances, swaps of unlike atoms among them, lowered it, and r²SCAN relaxed it to about zero stress. Such a glass can still settle further, and a deposited film can be more porous, less pure or crystalline.", "atoms_in_a_cell": {"C": 20, "N": 50, "Ti": 50}, "in_r²SCAN_without_spin": {"density_g_cm3": 4.28, "one_cell's_rough_bulk_modulus_GPa": 150, "states_at_the_Fermi_level_per_eV_and_atom": 0.25, "mean_Bader_charges_e": {"C": -0.75, "N": -1.59, "Ti": 1.89}}}, "over_the_voids": {"solution_energy_eV": {"count": 6, "mean": {"r²SCAN": 0.59, "PBEsol": 0.35, "RPBE": 0.83}, "r²SCAN's_range": [0.07, 1.45], "r²SCAN's_standard_error": 0.25, "methods'_agreement_beyond_0.05_eV": {"on_each_member's_sign": {"agree": 3, "disagree": 2, "too_close_to_tell": 1}, "on_each_pair's_order": {"agree": 11, "disagree": 1, "too_close_to_tell": 3}}}, "barrier_eV": {"count": 6, "mean": {"r²SCAN": 0.84, "PBEsol": 0.8, "RPBE": 0.79}, "r²SCAN's_range": [0.39, 1.83], "r²SCAN's_standard_error": 0.21, "methods'_agreement_beyond_0.05_eV": {"on_each_member's_sign": {"agree": 6, "disagree": 0}, "on_each_pair's_order": {"agree": 14, "disagree": 1}}}, "top_over_the_element_eV": {"count": 6, "mean": {"r²SCAN": 1.43, "PBEsol": 1.15, "RPBE": 1.62}, "r²SCAN's_range": [0.93, 2.0], "r²SCAN's_standard_error": 0.2, "methods'_agreement_beyond_0.05_eV": {"on_each_member's_sign": {"agree": 6, "disagree": 0}, "on_each_pair's_order": {"agree": 11, "disagree": 4}}}}, "voids": [{"cell": 1, "solution_energy_eV": {"r²SCAN": 0.07, "PBEsol": -0.17, "RPBE": 0.46}, "barrier_eV": {"r²SCAN": 1.83, "PBEsol": 1.81, "RPBE": 1.73}, "top_over_the_element_eV": {"r²SCAN": 1.9, "PBEsol": 1.64, "RPBE": 2.19}, "end_over_start_eV": {"r²SCAN": 0.55, "PBEsol": 0.64, "RPBE": 0.46}, "log10_of_the_hop's_rate_per_s": {"100 °C": {"r²SCAN": -11.9, "PBEsol": -11.6, "RPBE": -10.5, "spread": 1.4}, "400 °C": {"r²SCAN": -0.6, "PBEsol": -0.4, "RPBE": 0.2, "spread": 0.8}}, "host_settled_by_eV": {"r²SCAN": 0.23}, "in_r²SCAN": {"start's_distance_from_the_void_Å": 2.5, "at_the_start": {"neighbours": {"C": {"count": 1, "shortest_Å": 2.18, "mean_Å": 2.18}, "N": {"count": 3, "shortest_Å": 2.03, "mean_Å": 2.14}, "Ti": {"count": 5, "shortest_Å": 2.83, "mean_Å": 2.91}}, "charge_e": 1.02, "volume_Å³": 10.9, "moment_μB": 0.0, "atoms_near": "N 0.44 1.65 -1.10; C -1.78 -0.87 -0.89; N 1.29 -1.11 -1.37; N -0.78 0.42 2.01; C -2.70 0.04 -0.42; Ti 2.13 -1.85 0.20; Ti -0.39 2.84 0.29; Ti -0.37 -2.44 -1.50; C -2.13 0.51 1.91; C -1.48 -0.86 -2.37; Ti 0.90 -0.81 2.67; C 2.55 -0.31 1.49; N 1.35 2.33 1.31; Ti 1.34 0.65 -2.61; N 0.76 -2.41 1.67; C -3.04 0.46 0.88; C -1.14 0.31 -3.00; Ti 2.35 2.27 -0.54"}, "host_atoms_displaced_over_1_Å_at_the_start": {"N": 1, "Ti": 1}, "rise_in_the_cell's_pressure_on_insertion_GPa": -0.28, "estimated_change_at_a_relaxed_volume_eV": {"solution_energy": 0.02, "barrier": -0.03}, "at_the_top": {"neighbours": {"C": {"count": 5, "shortest_Å": 1.93, "mean_Å": 2.24}, "N": {"count": 1, "shortest_Å": 2.01, "mean_Å": 2.01}, "Ti": {"count": 2, "shortest_Å": 2.63, "mean_Å": 2.93}}, "charge_e": 1.01, "volume_Å³": 11.5, "moment_μB": 0.0, "atoms_near": "C 0.75 0.74 -1.62; N -0.38 -0.74 1.83; C -0.36 2.20 0.04; C 0.00 1.87 -1.32; C 0.51 2.03 1.13; C -1.58 -1.02 1.48; Ti -0.07 -2.58 0.52; N -1.61 -1.86 -1.00; N 1.17 -2.36 -1.03; N 1.81 1.91 1.43; Ti -0.31 -2.09 -2.45; C 1.19 0.53 -2.98; Ti 2.31 -1.06 -2.22; Ti -1.59 2.60 1.71; Ti -0.89 1.32 -3.15; N -2.63 1.21 -2.04; Ti 1.11 -1.46 3.06"}, "moving_most_across_the_top": "the guest", "at_the_end": {"neighbours": {"C": {"count": 3, "shortest_Å": 2.05, "mean_Å": 2.17}, "N": {"count": 2, "shortest_Å": 2.12, "mean_Å": 2.15}, "Ti": {"count": 6, "shortest_Å": 2.58, "mean_Å": 2.88}}, "charge_e": 0.72, "volume_Å³": 11.3, "moment_μB": 0.0}, "jump_Å": 4.29, "neighbours_left_behind": 9, "other_atoms_that_moved_over_1_Å": [], "band": [[0.0, 0.0], [0.5, 0.38], [1.1, 0.56], [1.8, 0.54], [2.3, 0.99], [2.6, 1.48], [3.1, 1.81], [3.5, 1.59], [3.9, 0.98], [4.2, 0.66], [4.3, 0.55]], "other_bands'_tops_eV": ["1.81", "2.17", "1.22 (to no well)", "2.40 (unfinished)"], "proposed_paths_that_gave_no_band": 1, "moved_with_spin": false, "rise_in_the_cell's_pressure_from_start_to_top_GPa": 0.49}}, {"cell": 1, "solution_energy_eV": {"r²SCAN": 0.36, "PBEsol": -0.03, "RPBE": 0.53}, "barrier_eV": {"r²SCAN": 0.72, "PBEsol": 0.74, "RPBE": 0.72}, "top_over_the_element_eV": {"r²SCAN": 1.08, "PBEsol": 0.71, "RPBE": 1.25}, "end_over_start_eV": {"r²SCAN": 0.51, "PBEsol": 0.53, "RPBE": 0.56}, "log10_of_the_hop's_rate_per_s": {"100 °C": {"r²SCAN": 3.2, "PBEsol": 2.9, "RPBE": 3.2, "spread": 0.3}, "400 °C": {"r²SCAN": 7.8, "PBEsol": 7.6, "RPBE": 7.8, "spread": 0.2}}, "host_settled_in_another_run_by_eV": {"r²SCAN": 0.27}, "in_r²SCAN": {"start's_distance_from_the_void_Å": 2.4, "at_the_start": {"neighbours": {"C": {"count": 1, "shortest_Å": 2.02, "mean_Å": 2.02}, "N": {"count": 4, "shortest_Å": 2.01, "mean_Å": 2.11}, "Ti": {"count": 4, "shortest_Å": 2.52, "mean_Å": 2.73}}, "charge_e": 1.07, "volume_Å³": 9.6, "moment_μB": 0.0, "atoms_near": "N -1.35 -1.34 -0.64; C 1.09 0.06 -1.69; N -1.32 1.44 0.65; N -0.20 -0.99 1.86; N 1.94 0.91 0.80; Ti 0.66 0.82 2.29; Ti 0.55 -1.99 -1.70; Ti -2.52 0.37 -0.96; N 1.38 1.27 -2.05; Ti -2.10 -1.71 1.32; N 1.47 -2.80 0.15; Ti 3.11 0.91 -0.78; Ti -0.88 3.20 0.81; Ti 0.53 -2.79 2.09"}, "host_atoms_displaced_over_1_Å_at_the_start": {"N": 1, "Ti": 1}, "rise_in_the_cell's_pressure_on_insertion_GPa": 1.17, "estimated_change_at_a_relaxed_volume_eV": {"solution_energy": -0.04, "barrier": 0.01}, "at_the_top": {"neighbours": {"C": {"count": 1, "shortest_Å": 2.0, "mean_Å": 2.0}, "N": {"count": 3, "shortest_Å": 1.97, "mean_Å": 2.11}, "Ti": {"count": 6, "shortest_Å": 2.66, "mean_Å": 2.89}}, "charge_e": 1.04, "volume_Å³": 10.0, "moment_μB": 0.0, "atoms_near": "N -1.30 0.09 1.47; C 1.08 -1.23 -1.15; N 0.59 2.06 0.03; N 1.51 -0.06 -1.62; N 1.92 -0.41 1.37; Ti -0.92 1.92 1.59; C -2.03 0.64 -1.60; Ti -2.43 -1.15 -0.31; Ti 0.51 -0.68 2.73; Ti 1.80 1.83 -1.39; Ti 2.11 1.67 1.39; N -1.35 -2.75 -0.02; C -1.47 0.15 -2.72; Ti 3.13 -0.45 -0.20; N 0.75 1.73 2.77; Ti 0.50 -3.24 -1.00; N -0.24 -2.43 2.47"}, "moving_most_across_the_top": "the guest", "at_the_end": {"neighbours": {"C": {"count": 1, "shortest_Å": 2.03, "mean_Å": 2.03}, "N": {"count": 3, "shortest_Å": 2.01, "mean_Å": 2.06}, "Ti": {"count": 4, "shortest_Å": 2.61, "mean_Å": 2.79}}, "charge_e": 1.01, "volume_Å³": 10.5, "moment_μB": 0.0}, "jump_Å": 2.37, "neighbours_left_behind": 7, "other_atoms_that_moved_over_1_Å": [], "band": [[0.0, 0.0], [0.5, 0.26], [1.0, 0.66], [1.5, 0.78], [1.8, 0.7], [2.1, 0.6], [2.4, 0.58]], "other_bands'_tops_eV": ["0.78", "1.02", "1.02", "1.02", "1.94", "1.48 (unfinished)"], "moved_with_spin": false, "rise_in_the_cell's_pressure_from_start_to_top_GPa": -0.22}}, {"cell": 2, "solution_energy_eV": {"r²SCAN": 0.29, "PBEsol": 0.22, "RPBE": 0.56}, "barrier_eV": {"r²SCAN": 0.65, "PBEsol": 0.64, "RPBE": 0.54}, "top_over_the_element_eV": {"r²SCAN": 0.93, "PBEsol": 0.86, "RPBE": 1.1}, "end_over_start_eV": {"r²SCAN": 0.5, "PBEsol": 0.37, "RPBE": 0.4}, "log10_of_the_hop's_rate_per_s": {"100 °C": {"r²SCAN": 4.2, "PBEsol": 4.2, "RPBE": 5.6, "spread": 1.4}, "400 °C": {"r²SCAN": 8.3, "PBEsol": 8.4, "RPBE": 9.1, "spread": 0.8}}, "in_r²SCAN": {"start's_distance_from_the_void_Å": 2.5, "at_the_start": {"neighbours": {"C": {"count": 1, "shortest_Å": 2.39, "mean_Å": 2.39}, "N": {"count": 2, "shortest_Å": 2.02, "mean_Å": 2.04}, "Ti": {"count": 7, "shortest_Å": 2.58, "mean_Å": 2.93}}, "charge_e": 0.42, "volume_Å³": 14.4, "moment_μB": 0.0, "cell's_moment_μB": 0.7, "atoms_near": "N -1.58 -0.84 -0.94; N -0.38 0.58 1.94; C -1.46 1.31 1.37; N -0.37 1.82 -1.69; Ti 2.46 -0.76 0.03; Ti 1.33 1.08 -1.96; N -0.65 -1.99 2.00; N 0.52 -0.62 -2.80; Ti -1.89 -2.26 0.24; N 1.66 -2.39 -0.59; Ti -1.21 2.72 -0.21; Ti -3.03 0.41 -0.20; Ti -1.40 0.21 -2.73; Ti 0.71 -0.64 3.11; N 2.17 -1.43 1.98; N 3.05 0.93 -1.02; Ti 1.00 -3.00 1.28; Ti -2.02 -0.57 2.71; Ti 0.46 -2.70 -2.27"}, "host_atoms_displaced_over_1_Å_at_the_start": {}, "rise_in_the_cell's_pressure_on_insertion_GPa": 1.24, "estimated_change_at_a_relaxed_volume_eV": {"solution_energy": -0.04, "barrier": -0.01}, "at_the_top": {"neighbours": {"N": {"count": 1, "shortest_Å": 1.92, "mean_Å": 1.92}, "Ti": {"count": 4, "shortest_Å": 2.51, "mean_Å": 2.75}}, "charge_e": 0.17, "volume_Å³": 18.3, "moment_μB": 0.0, "atoms_near": "N -1.22 -0.16 1.47; Ti 1.81 -1.59 -0.70; C -2.29 0.57 0.88; Ti 0.56 0.31 -2.52; N -1.16 1.04 -2.16; Ti -2.03 1.96 -0.73; Ti -0.10 -1.43 2.63; N 1.38 -2.27 1.53; N 2.44 -0.23 -2.01; N -2.47 -1.61 -1.49; Ti -1.29 1.37 2.75; N -0.57 3.32 -0.38; N -1.43 -2.75 1.52; N 0.80 -3.20 -1.07; N 0.17 2.67 2.27; N -0.30 -1.43 -3.26"}, "moving_most_across_the_top": "the guest", "at_the_end": {"neighbours": {"N": {"count": 2, "shortest_Å": 2.21, "mean_Å": 2.25}, "Ti": {"count": 9, "shortest_Å": 2.64, "mean_Å": 3.0}}, "charge_e": 0.15, "volume_Å³": 16.5, "moment_μB": 0.0}, "jump_Å": 2.4, "neighbours_left_behind": 5, "other_atoms_that_moved_over_1_Å": [], "band": [[0.0, 0.0], [0.1, 0.09], [0.7, 0.49], [1.2, 0.65], [1.9, 0.52], [2.2, 0.49], [2.4, 0.46]], "other_bands'_tops_eV": ["0.65", "1.85 (unfinished)", "2.57 (unfinished)"], "moved_with_spin": false, "rise_in_the_cell's_pressure_from_start_to_top_GPa": 0.09}}, {"cell": 2, "solution_energy_eV": {"r²SCAN": 0.11, "PBEsol": -0.11, "RPBE": 0.57}, "barrier_eV": {"r²SCAN": 0.9, "PBEsol": 0.82, "RPBE": 0.8}, "top_over_the_element_eV": {"r²SCAN": 1.02, "PBEsol": 0.71, "RPBE": 1.37}, "end_over_start_eV": {"r²SCAN": 0.65, "PBEsol": 0.55, "RPBE": 0.53}, "log10_of_the_hop's_rate_per_s": {"100 °C": {"r²SCAN": 0.7, "PBEsol": 1.9, "RPBE": 2.1, "spread": 1.4}, "400 °C": {"r²SCAN": 6.4, "PBEsol": 7.0, "RPBE": 7.2, "spread": 0.8}}, "in_r²SCAN": {"start's_distance_from_the_void_Å": 4.1, "at_the_start": {"neighbours": {"N": {"count": 4, "shortest_Å": 2.01, "mean_Å": 2.06}, "Ti": {"count": 6, "shortest_Å": 2.76, "mean_Å": 2.99}}, "charge_e": 1.09, "volume_Å³": 10.6, "moment_μB": 0.0, "atoms_near": "N 1.36 -1.46 -0.27; N -1.84 0.21 0.77; N 0.70 1.30 -1.41; N 0.99 0.92 1.73; C -1.76 1.51 1.10; Ti 1.39 2.36 0.35; Ti 1.66 -0.40 -2.27; Ti 0.63 -2.59 1.12; N -0.49 -1.63 2.43; Ti -2.10 -1.61 1.34; C -1.95 -0.21 -2.34; Ti 0.90 -0.38 3.09; Ti 3.10 -0.72 0.73; C -2.51 1.01 -1.90; Ti -0.69 1.44 -2.90; C -2.05 -1.63 -2.34; Ti -0.31 2.21 2.73; N 3.28 1.40 0.23"}, "host_atoms_displaced_over_1_Å_at_the_start": {}, "rise_in_the_cell's_pressure_on_insertion_GPa": -0.02, "estimated_change_at_a_relaxed_volume_eV": {"solution_energy": 0.0, "barrier": 0.0}, "at_the_top": {"neighbours": {"C": {"count": 2, "shortest_Å": 2.22, "mean_Å": 2.24}, "N": {"count": 3, "shortest_Å": 2.01, "mean_Å": 2.23}, "Ti": {"count": 3, "shortest_Å": 2.72, "mean_Å": 2.76}}, "charge_e": 0.94, "volume_Å³": 11.9, "moment_μB": 0.0, "atoms_near": "N 1.91 -0.12 0.61; C -1.37 1.15 -1.32; C -1.67 -0.27 -1.49; N -0.52 -0.88 -2.09; N -0.70 -1.90 1.19; N -1.25 1.57 1.68; Ti 1.23 -1.19 2.11; Ti -1.56 -0.20 2.28; Ti 2.26 1.00 -1.27; N 1.33 2.68 -0.56; N -2.70 -1.04 -0.98; C -1.97 2.39 -0.98; N 0.07 -0.23 3.35; Ti -0.11 2.78 -1.94; Ti -1.72 -2.95 -0.28; N 0.85 1.43 -3.04; N 2.62 -0.78 -2.20; C -1.01 2.84 1.87"}, "moving_most_across_the_top": "the guest", "at_the_end": {"neighbours": {"N": {"count": 3, "shortest_Å": 1.94, "mean_Å": 2.0}, "Ti": {"count": 4, "shortest_Å": 2.72, "mean_Å": 2.89}}, "charge_e": 1.03, "volume_Å³": 12.4, "moment_μB": 0.0}, "jump_Å": 2.7, "neighbours_left_behind": 7, "other_atoms_that_moved_over_1_Å": [], "band": [[0.0, 0.0], [0.6, 0.12], [1.1, 0.51], [1.7, 0.88], [2.2, 0.78], [2.5, 0.68], [2.7, 0.65]], "other_bands'_tops_eV": ["0.88", "0.88", "1.83 (unfinished)", "2.42 (unfinished)"], "moved_with_spin": false, "rise_in_the_cell's_pressure_from_start_to_top_GPa": -0.25}}, {"cell": 3, "solution_energy_eV": {"r²SCAN": 1.27, "PBEsol": 1.05, "RPBE": 1.35}, "barrier_eV": {"r²SCAN": 0.39, "PBEsol": 0.33, "RPBE": 0.31}, "top_over_the_element_eV": {"r²SCAN": 1.67, "PBEsol": 1.38, "RPBE": 1.66}, "end_over_start_eV": {"r²SCAN": -0.27, "PBEsol": -0.37, "RPBE": -0.11}, "log10_of_the_hop's_rate_per_s": {"100 °C": {"r²SCAN": 7.6, "PBEsol": 8.5, "RPBE": 8.7, "spread": 1.1}, "400 °C": {"r²SCAN": 10.2, "PBEsol": 10.7, "RPBE": 10.8, "spread": 0.6}}, "in_r²SCAN": {"start's_distance_from_the_void_Å": 0.3, "at_the_start": {"neighbours": {"C": {"count": 1, "shortest_Å": 2.12, "mean_Å": 2.12}, "N": {"count": 1, "shortest_Å": 2.08, "mean_Å": 2.08}, "Ti": {"count": 7, "shortest_Å": 2.64, "mean_Å": 2.89}}, "charge_e": 0.33, "volume_Å³": 14.7, "moment_μB": 0.0, "cell's_moment_μB": 0.4, "atoms_near": "N -0.99 -1.33 -1.25; C 1.82 0.58 -0.92; N -1.42 -1.24 1.49; N 1.20 0.54 -2.07; Ti -1.48 1.09 1.88; Ti 0.42 -1.13 2.50; Ti -2.71 -0.61 -0.70; Ti 0.71 -1.46 -2.41; Ti -0.67 -2.87 0.19; Ti 2.47 -1.67 0.52; N -2.82 1.04 0.36; N 2.21 -0.31 2.11; Ti 2.77 1.10 0.75; N 1.04 -2.85 1.21; N -1.09 2.89 1.20; N -0.64 2.72 -1.79; Ti 1.24 2.84 -1.22; N 2.02 -2.36 -1.32; Ti -2.26 2.68 -0.65"}, "host_atoms_displaced_over_1_Å_at_the_start": {}, "rise_in_the_cell's_pressure_on_insertion_GPa": 0.85, "estimated_change_at_a_relaxed_volume_eV": {"solution_energy": -0.02, "barrier": -0.12}, "at_the_top": {"neighbours": {"N": {"count": 3, "shortest_Å": 1.9, "mean_Å": 1.93}, "Ti": {"count": 5, "shortest_Å": 2.57, "mean_Å": 2.85}}, "charge_e": 0.93, "volume_Å³": 11.5, "moment_μB": 0.0, "cell's_moment_μB": 0.2, "atoms_near": "N -1.14 -0.14 -1.51; N -1.11 0.14 1.58; N 1.46 1.29 0.12; Ti 2.19 -0.13 -1.33; Ti 0.53 0.84 2.39; C 1.71 -2.00 -0.51; Ti -2.66 -0.12 -0.34; N 1.05 -2.13 -1.64; N 1.18 0.59 -2.88; Ti -0.72 1.43 -2.74; Ti -0.02 -1.13 -3.01; Ti -1.60 -1.78 2.26; N 2.42 -0.11 2.30; Ti 2.61 -1.73 1.23; Ti -2.13 2.01 1.79; N -2.91 -1.74 0.70; C -0.36 3.40 -0.86"}, "moving_most_across_the_top": "the guest", "at_the_end": {"neighbours": {"C": {"count": 1, "shortest_Å": 1.99, "mean_Å": 1.99}, "N": {"count": 3, "shortest_Å": 1.95, "mean_Å": 2.1}, "Ti": {"count": 6, "shortest_Å": 2.62, "mean_Å": 2.77}}, "charge_e": 0.85, "volume_Å³": 10.5, "moment_μB": 0.0, "cell's_moment_μB": 0.6}, "jump_Å": 4.43, "neighbours_left_behind": 9, "other_atoms_that_moved_over_1_Å": [], "band": [[0.0, 0.0], [0.1, 0.13], [0.6, 0.29], [1.1, 0.12], [1.9, 0.24], [2.7, 0.43], [3.2, 0.15], [3.9, -0.19], [4.1, -0.31], [4.2, -0.19], [4.4, -0.26]], "band's_warnings": ["neb_end_point"], "other_bands'_tops_eV": ["0.60", "0.60", "1.06 (unfinished)", "1.11 (unfinished)", "1.47 (unfinished)"], "moved_with_spin": false, "rise_in_the_cell's_pressure_from_start_to_top_GPa": 1.51}}, {"cell": 3, "solution_energy_eV": {"r²SCAN": 1.45, "PBEsol": 1.16, "RPBE": 1.51}, "barrier_eV": {"r²SCAN": 0.55, "PBEsol": 0.45, "RPBE": 0.62}, "top_over_the_element_eV": {"r²SCAN": 2.0, "PBEsol": 1.61, "RPBE": 2.12}, "end_over_start_eV": {"r²SCAN": 0.03, "PBEsol": -0.11, "RPBE": 0.12}, "log10_of_the_hop's_rate_per_s": {"100 °C": {"r²SCAN": 5.4, "PBEsol": 6.8, "RPBE": 4.5, "spread": 2.3}, "400 °C": {"r²SCAN": 9.0, "PBEsol": 9.8, "RPBE": 8.5, "spread": 1.3}}, "in_r²SCAN": {"start's_distance_from_the_void_Å": 0.3, "at_the_start": {"neighbours": {"N": {"count": 3, "shortest_Å": 2.0, "mean_Å": 2.19}, "Ti": {"count": 8, "shortest_Å": 2.68, "mean_Å": 2.87}}, "charge_e": 0.34, "volume_Å³": 13.4, "moment_μB": 0.0, "atoms_near": "N -1.47 -1.35 -0.22; N 0.38 0.09 -2.20; N 1.57 1.70 -0.28; Ti 2.28 0.18 -1.40; N 2.52 -0.98 0.22; Ti -1.32 -0.89 -2.22; Ti 2.18 0.58 1.55; C -2.28 -1.28 0.87; Ti 0.18 2.57 0.99; Ti -0.59 0.11 2.77; Ti -2.40 1.46 0.43; N -2.29 -0.20 1.74; N -1.11 2.69 -0.75; Ti 0.28 2.40 -2.02; N 0.72 1.54 2.68; N 1.23 -0.97 2.78; Ti 1.61 -2.39 1.44; N 0.95 -3.22 -0.41; Ti -1.00 -3.26 0.33; C -3.17 0.55 -1.49"}, "host_atoms_displaced_over_1_Å_at_the_start": {}, "rise_in_the_cell's_pressure_on_insertion_GPa": 0.96, "estimated_change_at_a_relaxed_volume_eV": {"solution_energy": -0.02, "barrier": 0.01}, "at_the_top": {"neighbours": {"N": {"count": 2, "shortest_Å": 1.83, "mean_Å": 1.86}, "Ti": {"count": 4, "shortest_Å": 2.54, "mean_Å": 2.79}}, "charge_e": 0.92, "volume_Å³": 12.4, "moment_μB": 0.0, "cell's_moment_μB": 0.3, "atoms_near": "N -1.32 -0.88 0.91; N 0.73 0.94 -1.46; N -0.45 -1.85 -1.64; Ti 2.40 0.80 -0.23; Ti -2.32 -0.78 -0.92; N 1.56 2.16 0.94; C -1.99 -0.63 2.07; Ti 1.09 -0.95 -2.56; N 1.04 -2.67 0.73; N 2.64 -0.44 1.39; Ti 0.35 2.91 -0.88; Ti -0.91 -2.77 1.50; N -1.75 0.51 2.75; N -1.07 3.17 0.46; C -3.17 1.16 -0.36; N 2.90 -0.90 -1.54; Ti -2.38 2.05 1.57; Ti -0.89 1.14 -3.29; Ti 3.04 -1.92 0.09"}, "moving_most_across_the_top": "the guest", "at_the_end": {"neighbours": {"N": {"count": 4, "shortest_Å": 1.88, "mean_Å": 2.06}, "Ti": {"count": 5, "shortest_Å": 2.71, "mean_Å": 2.88}}, "charge_e": 1.06, "volume_Å³": 11.3, "moment_μB": 0.0, "cell's_moment_μB": 0.6}, "jump_Å": 2.19, "neighbours_left_behind": 7, "other_atoms_that_moved_over_1_Å": ["Ti 1.9"], "band": [[0.0, 0.0], [0.2, 0.18], [0.5, 0.21], [0.6, 0.21], [0.8, 0.23], [1.3, 0.46], [1.9, 0.3], [1.9, 0.41], [2.1, 0.15], [2.2, 0.02]], "other_bands'_tops_eV": ["0.55", "1.41 (unfinished)", "2.30 (unfinished)", "2.38 (unfinished)"], "moved_with_spin": false, "rise_in_the_cell's_pressure_from_start_to_top_GPa": -0.31}}], "run_times": ["a search for paths on the learned potential PET-MAD-S 1.6 (121 atoms): 3,377 s on 16 vCPUs (Intel Xeon).", "r²SCAN relaxations and elastic bands in our DFT code, for a guest in a void, 15 runs (121 atoms): 213 to 2,245 s each on 16 vCPUs (AMD EPYC, AMD EPYC 9755, Intel Xeon, Intel Xeon 6975P-C).", "searches for saddles and their ends with a learned potential, and not DFT, 8 runs (121 atoms): 37 to 107 s each on one shared H100.", "a search for paths on the learned potential PET-MAD-S 1.6, 3 runs (121 atoms): 1,749 to 2,267 s each on 4 vCPUs (AMD EPYC).", "searches for lower electronic states, and single points in r²SCAN, PBEsol and RPBE, in our DFT code, 4 runs (120 to 121 atoms): 29 to 99 s each on one H100.", "r²SCAN relaxations and elastic bands in our DFT code, for a guest in a void, 2 runs (121 atoms): 49 to 63 s each on one H100.", "searches for lower electronic states, and single points in r²SCAN, PBEsol and RPBE, in our DFT code, 3 runs (121 atoms): 3,003 to 7,595 s each on 16 vCPUs (AMD EPYC, AMD EPYC 9755, Intel Xeon).", "r²SCAN relaxation of an element's crystal in our DFT code (2 atoms): 9 s on 8 vCPUs (AMD EPYC).", "PBEsol relaxation of an element's crystal in our DFT code (2 atoms): 6 s on 8 vCPUs (AMD EPYC).", "RPBE relaxation of an element's crystal in our DFT code (2 atoms): 7 s on 8 vCPUs (AMD EPYC).", "searches for lower electronic states, and single points in r²SCAN, PBEsol and RPBE, in our DFT code, 3 runs (120 atoms): 31 to 37 s each on one H200."]}